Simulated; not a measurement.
{"formula": "Ca3La2Ir2", "space_group": "C2/m", "property": "Mössbauer parameters", "of": {"nucleus": "193Ir"}, "method": {"name": "r²SCAN", "program": "dft", "known_error": "These runs use's own PAW data, which differ from the ground state's."}, "notes": ["Spin–orbit coupling is left out, which can move the gradients at and beside Ir. In our tests it moved some heavy elements' by next to nothing, and Bi's in Bi₂Se₃ by over half."], "values": {"sites": {"Ir": {"isomer_shift_mm_per_s": 2.64, "quadrupole_splitting_mm_per_s": -3.42, "Vzz_1e21_V_per_m2": -21.6, "asymmetry": 0.4, "Vzz_axis": "at 90° to its shortest bond (to La)"}}}, "structure": {"cell": {"a": 13.001, "b": 4.053, "c": 8.581, "beta": 111.72}, "sites": [["Ca", "2a", 0, 0, 0], ["Ca", "4i", 0.1321, 0, 0.4235], ["La", "4i", 0.3267, 0, 0.1861], ["Ir", "4i", 0.313, 0, 0.803]], "relaxed_in": "r²SCAN", "starting_structure": "a calculated one from the Alexandria database"}, "ground_state": {"method": "r²SCAN", "program": "dft", "energy_above_hull_meV_per_atom": 0, "magnetic_order": "none"}, "notes_on_the_results": {"notes": ["The parameters are for atoms at rest. Velocities are for the γ ray of 73 keV. The splitting has the sign of eQVzz, for the ground level's tabulated quadrupole moment Q of +751 mb (Stone, IAEA, INDC(NDS)-0833, 2021).", "By Löwdin's projections in the DFT code, Ir's d orbitals hold 8.22 electrons, and dxy + dx²−y² − (dxz + dyz)/2 − dz² is −0.04, with z along the axis of Vzz. These counts move charge from anions to cations, so they compare only between sites with like neighbours, and to about 0.03 electron. A positive imbalance makes Vzz more positive, but uneven p orbitals, which aren't counted, often outweigh it.", "The isomer shift is against Ir metal, from the density at the nucleus by a straight line that is fitted to the measured shifts of 7 sites. So few sites make the known error itself unsure, and five of them are complex ions, which we calculated in salts of our own choice."]}, "run_times": {"this_property": ["r²SCAN single point with electric field gradients (7 atoms, 1,920 k-points): 66 s on 16 vCPUs (Intel Xeon).", "r²SCAN single point with electric field gradients on a coarser k-mesh as a check (7 atoms, 972 k-points): 2.1 min on 4 vCPUs (Intel Xeon).", "r²SCAN single point (7 atoms, 441 k-points): 13 s on 16 vCPUs (AMD EPYC).", "Together these used 30 vCPU-minutes."]}}